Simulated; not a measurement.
{"formula": "Ca2Pt3CuAs4", "space_group": "P-4m2", "property": "relaxed structure and formation energy", "method": {"name": "r²SCAN", "program": "our DFT code", "known_error": "On compounds other than oxides and halides in our tests, it missed measured formation enthalpies by 0.06 eV per atom and volumes by 1.6% on average. Its competing phases and elements may have used any of our builds. Put on one zero, their energies agreed within 0.13 meV per atom in nine of ten, but about one magnetic run in fifty ended in another state."}, "notes": ["A learned potential took the relaxation's first steps, and DFT finished it. No distortion of lower symmetry was looked for, except any that an order of spins or orbitals brings, so the crystal may be unstable against one.", "The values with spin–orbit coupling rest on a further run, with no atom moved. All the others leave it out. In our tests on six compounds, our DFT code and VASP differed by 0.01 eV per atom on average in the coupling's effect on the formation energy.", "The hull is built from a list of measured and predicted phases of these elements, in the same method. Most of those were relaxed by a learned potential and then loosely by DFT, which in a few left the potential's cell as it was.", "In our tests the cohesive energies of 22 transition metals missed by 0.4 eV per atom on average, and a compound carries its elements' errors in proportion.", "The states at the Fermi level are averaged over about 0.1 eV.", "A label such as Pt1 counts that element's sites, in the structure's order.", "Our list of phases has no other structure of this formula, so none was compared."], "structure": {"cell": {"a": 4.312, "c": 10.18}, "sites": [["Ca", "2g", 0, 0.5, 0.2437], ["Pt", "1a", 0, 0, 0], ["Pt", "2g", 0, 0.5, 0.6261], ["Cu", "1b", 0.5, 0.5, 0], ["As", "1c", 0.5, 0.5, 0.5], ["As", "1d", 0, 0, 0.5], ["As", "2g", 0, 0.5, 0.8667]], "relaxed_in": "r²SCAN", "before_relaxation": {"source": "a calculated one from the Alexandria database", "space_group": "P-4m2", "cell": {"a": 4.331, "c": 10.38}, "sites": [["Ca", "2g", 0, 0.5, 0.2404], ["Pt", "1a", 0, 0, 0], ["Pt", "2g", 0, 0.5, 0.6297], ["Cu", "1b", 0.5, 0.5, 0], ["As", "1c", 0.5, 0.5, 0.5], ["As", "1d", 0, 0, 0.5], ["As", "2g", 0, 0.5, 0.8672]]}}, "values": {"formation_energy_eV_per_atom": -0.753, "energy_above_hull_meV_per_atom": 119, "cohesive_energy_eV_per_atom": 4.41, "band_gap_eV": 0.0, "states_at_fermi_level_per_eV_per_atom": 0.25, "unenhanced_sommerfeld_coefficient_mJ_per_K2_per_mol_of_atoms": 0.59, "density_g_per_cm3": 9.02, "volume_Å3_per_atom": 18.93, "magnetic_order": "none", "formation_energy_with_spin_orbit_eV_per_atom": -0.738, "band_gap_with_spin_orbit_eV": 0.0, "states_at_fermi_level_with_spin_orbit_per_eV_per_atom": 0.26, "dimensions_of_bonding": 3, "is_polar": false, "nearest_neighbours_Å": {"Pt–As": 2.45, "Cu–As": 2.55, "Ca–As": 3.25}, "neighbours": {"Ca": "8 As (4 at 3.25 and 4 at 3.38 Å), 6 Pt (2 at 3.29 and 4 at 3.32 Å) and 2 Cu at 3.29 Å [1 more As at 3.84 Å]", "Pt1": "4 As at 2.55 Å, 4 Cu at 3.05 Å and 4 Ca at 3.29 Å [PtAs₄ tetrahedron, angles 106 to 116°]", "Pt2": "5 As (1 at 2.45 and 4 at 2.51 Å) [distorted PtAs₅ square pyramid]", "Cu": "4 As at 2.55 Å, 4 Pt at 3.05 Å and 4 Ca at 3.29 Å [CuAs₄ tetrahedron, angles 106 to 116°]", "As1 and As2": "4 Pt at 2.51 Å and 4 Ca at 3.38 Å", "As3": "3 Pt (1 at 2.45 and 2 at 2.55 Å), 2 Cu at 2.55 Å and 4 Ca at 3.25 Å"}, "shortest_distances_of_other_pairs_Å": {"Pt–Pt": 3.99}, "lowest_mixture_of_other_formulas": [{"formula": "CaPt4As6", "space_group": "C2/c", "share_of_atoms": 0.44, "formation_energy_eV_per_atom": -0.748, "structure_is_by_analogy": true}, {"formula": "CaPtAs", "space_group": "I4_1md", "share_of_atoms": 0.39, "formation_energy_eV_per_atom": -1.153, "structure_is_from": "Alexandria"}, {"formula": "CaCuAs", "space_group": "P6_3/mmc", "share_of_atoms": 0.09, "formation_energy_eV_per_atom": -0.946, "structure_is_from": "the Materials Project"}, {"formula": "PtCu7", "space_group": "Fm-3m", "share_of_atoms": 0.08, "formation_energy_eV_per_atom": -0.088, "structure_is_from": "Alexandria"}], "energy_above_that_mixture_meV_per_atom": 119}, "notes_on_the_results": {"notes": ["Through its 8 As, Ca shares faces with 4 Ca and 5 Pt, edges with 4 Ca, 2 Pt and 2 Cu, and corners with 4 Ca, 8 Pt and 4 Cu. Through its 4 As, Pt1 shares edges with 4 Ca and 4 Cu, and corners with 8 Ca and 8 Pt (Pt–As–Pt 116 to 122°). Through its 5 As, Pt2 shares faces with 5 Ca, edges with 4 Pt, and corners with 4 Ca, 6 Pt (Pt–As–Pt 118 to 122°) and 2 Cu. Through its 4 As, Cu shares edges with 4 Ca and 4 Pt, and corners with 8 Ca, 4 Pt and 4 Cu (Cu–As–Cu 116°).", "The formation energy is relative to fcc Ca, fcc Pt, fcc Cu and black As (not its usual form).", "No lower state came from starting with parallel spins."]}, "run_times": {"relaxation_and_ground_state": ["The learned potential PET-MAD, first guess at the structure, which DFT may not use (10 atoms): 13 s on 4 vCPUs (AMD EPYC).", "Our DFT code, r²SCAN single point, 5 runs (10 atoms): from 12 s (192 k-points, light settings) to 26 s (486 k-points) on 4 vCPUs, summing to 97 s.", "Our DFT code, r²SCAN relaxation (10 atoms, 196 k-points, 7 steps): 32 s on 4 vCPUs (Intel Xeon).", "Our DFT code, r²SCAN relaxation (10 atoms, 486 k-points, 5 steps): 16 s on 16 vCPUs (AMD EPYC).", "Our DFT code, r²SCAN single point with band energies (10 atoms, 256 k-points, bands at 126 k-points): 16 s on 16 vCPUs (Intel Xeon).", "Our DFT code, r²SCAN single point with density of states (10 atoms, 147 k-points, 1,176-point k-mesh for the density of states): 30 s on 4 vCPUs (AMD EPYC).", "Our DFT code, r²SCAN+SOC single point with density of states (10 atoms, 147 k-points, 1,176-point k-mesh for the density of states): 45 s on 16 vCPUs (AMD EPYC).", "Together these used 32 vCPU-minutes."]}}